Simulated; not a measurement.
{"step": "CHCHCHCHC* → CHCCHCHC* + H*", "face": "W(110)", "about": "Part of a network of reactions for the thermal atomic layer deposition of W on itself. The slab was cut from the crystal at rev-vdW-DF2's lattice (a = 3.172 Å), and is 6.7 Å thick, with its lowest 50% of atoms held. In rev-vdW-DF2's tests of this slab with Cl, CO and an adatom, a finer k-mesh than the energies' moved an energy of adsorption by up to 0.04 eV (2.1%), a wider cell (where the site was the same) by 0.010 eV (0.5%), and more held layers by 0.02 eV (0.8%), where the percentages are of those energies' mean size.", "method": "Plane-wave PAW DFT in our DFT code. rev-vdW-DF2 made the structures and vibrations, from starts that learned potentials proposed, and r²SCAN+rVV10, optB88-vdW and RPBE are single points on those structures. optB88-vdW is close kin to rev-vdW-DF2, so their agreement shows little, and RPBE has no dispersion, so it binds large fragments too weakly. A star marks what is adsorbed. Each fragment is alone in its cell on a clean face, where a film that grows is crowded and rough. Energies are electronic, with no zero-point energy unless they say so. The slab is W64, with its lowest 32 atoms held, in a cell of 1.14 nm² by 22.5 Å, with a dipole correction. Its k-mesh is 3×3 for structures and 3×3 for energies, which are extrapolated from a Gaussian smearing of 0.2 eV. Each energy had a search for lower electronic states. rev-vdW-DF2's also tested for a magnet, and the other methods have spin only where it found one. Wavenumbers are with the slab held still, so by the reduced mass the stretch of a bond to one of its atoms is too low, by up to about half where that atom is much the lighter. Reactants and products are each at their lowest found, and apart, from runs that aren't among those timed here. Atoms count as bonded within 1.22 times the sum of their covalent radii plus 0.1 Å, and hollows of different stacking aren't told apart.", "search": "The learned potential PET-MAD began 18 scans and 40 guesses with the bonds half made, and refined the lowest, which it also tried at 24 other places. Another learned potential climbed from 32 copies of the lowest tops. DFT tried 2 of the lowest paths, and a lower one may exist. Moves between sites and conformers are taken to be faster than the step. One calculator jumped between all these structures, which is the likely cause of any warning on its trajectory's energy.", "known_errors": ["Against 15 barriers of small molecules on Ru, Rh, Ir and NiAl, derived from measurements (three are those of functionals that match molecular beams, one of them RPBE), the mean absolute error was 0.41 eV (46% of the mean size) in rev-vdW-DF2, 0.50 (55%) in r²SCAN+rVV10, 0.35 (39%) in optB88-vdW and 0.16 (18%) in RPBE. On average rev-vdW-DF2 put the 7 from the gas 0.56 eV (77%) too low, the 5 splittings on the surface 0.29 eV (31%) too low and the 3 recombinations 0.28 eV (22%) too high. In rev-vdW-DF2, 29 differences between them of over 0.2 eV (0.87 on average) were 58% off, and 86% had the right sign. So rev-vdW-DF2 missed our pass mark (0.2 eV and 25%, with differences under 50% off and 85% right in sign). RPBE met it. Trends between faces are barely tested. No measured case had a halogen, a precursor or a large ligand, or was on Mo or a silicide.", "A random 162 steps were searched again on PET-MAD alone, about three times as hard and from another seed. In rev-vdW-DF2 its top was over 0.1 eV lower (about 14% of a typical barrier) in 24, and that much higher in 11. Only 10 of the lower ones were converged saddles that lead to the products, and those were at most 0.5 eV lower.", "As a test of the program alone, VASP made r²SCAN+rVV10 single points on the same structures for 1099 steps of smaller fragments without spin. Its barriers differed from our DFT code's by a mean 0.004 eV (0.6% of their mean size), and by at most 0.03."], "outcome": "The top is a saddle that was converged on DFT's forces, with a negative curvature along its mode. DFT relaxations from its two sides gave the structures before and after it. Those could stop at 0.05 eV/Å, so either may be a shelf and no true minimum.", "top_above_the_reactants_eV": {"rev-vdW-DF2": 0.3, "r²SCAN+rVV10": 0.26, "optB88-vdW": 0.37, "RPBE": 0.38, "range": "0.12 eV, 37% of their mean size (0.11 eV without RPBE)"}, "reaction_energy_eV": {"rev-vdW-DF2": -0.84, "r²SCAN+rVV10": -1.01, "optB88-vdW": -0.77, "RPBE": -0.81, "range": "0.24 eV, 28% of their mean size (0.24 eV without RPBE)", "signs": "agree"}, "rates": {"about": "By transition-state theory, at kT/h over the highest in free energy of the top and the two sides, with no tunnelling, diffusion or count of equivalent paths. Where two fragments meet, a constant is per site, and is to be multiplied by both coverages. The adsorbate's atoms vibrate harmonically on a rigid slab, with imaginary modes and those under 50 cm⁻¹ raised to that, which understates the entropy of what is loosely bound.", "°C": [200, 300, 400], "forward": {"rev-vdW-DF2_zero_point_change_to_the_top_eV": -0.12, "rev-vdW-DF2_prefactor_over_the_top_at_300_°C_per_s": "4.7e+12", "log10_rate_constant_per_s": {"rev-vdW-DF2": [10.7, 11.1, 11.3], "r²SCAN+rVV10": [11.1, 11.4, 11.6], "optB88-vdW": [9.9, 10.4, 10.8], "RPBE": [9.8, 10.3, 10.7], "range": [1.3, 1.1, 0.9], "range_without_RPBE": [1.2, 1.0, 0.8]}}, "backward": {"rev-vdW-DF2_zero_point_change_to_the_top_eV": -0.01, "rev-vdW-DF2_prefactor_over_the_top_at_300_°C_per_s": "6.3e+12", "log10_rate_constant_per_s": {"rev-vdW-DF2": [0.7, 2.8, 4.4], "r²SCAN+rVV10": [-0.7, 1.7, 3.4], "optB88-vdW": [0.6, 2.8, 4.3], "RPBE": [0.2, 2.4, 4.0], "range": [1.4, 1.1, 1.0], "range_without_RPBE": [1.4, 1.1, 1.0]}}}, "in_rev-vdW-DF2": {"apart": {"CHCHCHCHC*": "C to 3 W (×2); C to 1 W (×3); H to 1 W", "CHCCHCHC*": "C to 3 W (×3); C to 1 W (×2)", "H*": "H to 3 W"}, "along_the_path": {"before": {"eV_against_the_top_on_the_structures_mesh": -0.03, "parting_C6–H7_Å": 1.23, "bonded": "C to 3 W (×2); C to 1 W (×2); C to 2 W; H to 1 W"}, "top": {"eV_against_the_top_on_the_structures_mesh": 0.0, "parting_C6–H7_Å": 1.42, "bonded": "C to 3 W (×3); C to 1 W (×2); H to 1 W"}, "after": {"eV_against_the_top_on_the_structures_mesh": -1.04, "parting_C6–H7_Å": 3.11, "bonded": "C to 3 W (×3); C to 1 W (×2); H to 3 W"}}, "at_the_top": {"bonds_to_the_slab_Å": {"C1–W(s)": [2.04, 2.12, 2.26], "C2–W(s)": [2.4], "C4–W(s)": [2.39], "C6–W(s)": [2.13, 2.3, 2.63], "H7–W(s)": [1.83], "C8–W(s)": [2.19, 2.21, 2.42]}, "own_bonds_Å": {"C1–C2": 1.43, "C2–H3": 1.09, "C2–C4": 1.41, "C4–H5": 1.09, "C4–C6": 1.43, "C6–C8": 1.46, "C8–H9": 1.1}, "bader_charge_e": -2.13, "bader_charges_e": {"C1": -0.91, "C2": -0.08, "H3": 0.06, "C4": -0.09, "H5": 0.07, "C6": -0.45, "H7": -0.09, "C8": -0.68, "H9": 0.06}, "work_function_eV": {"clean": 5.02, "with_it": 4.47}, "d_band_centre_of_the_bonded_atoms_when_clean_eV": 0.0, "largest_move_of_a_slab_atom_Å": 0.17, "wavenumbers_cm-1": "578i 219 240 277 356 385 432 443 505 535 604 702 715 775 804 877 960 1044 1093 1192 1255 1355 1391 1679 2928 3032 3086", "structure_Å": "C1 0.00 0.00 1.38; C2 -0.67 -0.78 2.37; H3 -0.13 -1.53 2.96; C4 -2.07 -0.69 2.49; H5 -2.64 -1.36 3.14; C6 -2.75 0.27 1.67; H7 -1.91 1.40 1.78; C8 -4.17 0.60 1.56; H9 -4.68 0.90 2.50; W(s) -1.60 -1.03 0.16; W(s) 1.23 -1.04 0.00; W(s) 0.19 1.57 0.10; W(s) -4.39 -0.99 0.04; W(s) -2.59 1.70 0.11; W(s) -5.32 1.64 0.02"}}, "run_times": ["a search for a fragment's poses with the learned potential PET-MAD (73 atoms): 340 s on 16 vCPUs (AMD EPYC).", "a search for a step's saddles with the learned potential PET-MAD (73 atoms): 618 s on 16 vCPUs (Intel Xeon).", "rev-vdW-DF2 search for a saddle and its ends in our DFT code, with the learned potential PET-MAD choosing the steps (73 atoms): 773 s on 16 vCPUs (AMD EPYC).", "rev-vdW-DF2 relaxation of a slab in our DFT code (64 atoms): 78 s on 16 vCPUs (Intel Xeon).", "rev-vdW-DF2 single point on a slab in our DFT code, with a search for lower electronic states, 3 runs (64 to 73 atoms): 35 to 337 s each on 16 vCPUs (AMD EPYC).", "r²SCAN+rVV10 single point on a slab in our DFT code, with a search for lower electronic states, 2 runs (64 to 73 atoms): 177 to 196 s each on 16 vCPUs (AMD EPYC, Intel Xeon).", "optB88-vdW single point on a slab in our DFT code, with a search for lower electronic states, 2 runs (64 to 73 atoms): 61 to 75 s each on 16 vCPUs (AMD EPYC, Intel Xeon).", "RPBE single point on a slab in our DFT code, with a search for lower electronic states, 2 runs (64 to 73 atoms): 36 to 77 s each on 16 vCPUs (AMD EPYC, Intel Xeon).", "searches for saddles and their ends with a learned potential, and not DFT (73 atoms): 17 s on one shared H100.", "rev-vdW-DF2 force constants of an adsorbate by finite differences in our DFT code, 2 runs (73 atoms): 1,316 to 2,679 s each on 16 vCPUs (Intel Xeon)."]}